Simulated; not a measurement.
{"material": "amorphous Hf₄₈Zr₃₁Ta₁₁Al₁₀ oxide", "family": "amorphous high-κ oxides", "design": {"base": "Hf", "second": "Ta", "second_percent": 11, "third": "Al", "third_percent": 10, "fourth": "Zr", "fourth_percent": 31, "nitrogen": 0}, "nominal_atomic_percent": {"Al": 3.33, "Hf": 15.97, "O": 66.72, "Ta": 3.66, "Zr": 10.32}, "method": "One cell of this glass, which learned potentials quenched from the melt and DFT then relaxed. One cell's values scatter about the glass's. Springs kept the hot anions from pairing. So fast a quench leaves more disorder than a real glass has, and the composition may really crystallise or unmix. VASP then calculated the cells in r²SCAN+rVV10 at one k-point, without spin. A cell counts as relaxed if no force is over 0.15 eV/Å. A learned potential proposes how the ions follow a strain or a field, and directions in which it slides are pinned. That can leave one cell's modulus a fifth too high. The moduli are Voigt's averages, an upper bound. Neighbours are counted within 1.32 times the cation's usual distance to its three nearest anions, and their means are over the cations. The mean bond length averages each kind of bond's median. The formation energy is from the elements' crystals and molecules, whose runs had their own cutoff and k-meshes, with no correction. The electrons' responses are plain r²SCAN's. The spectrum is of independent electrons on a finer mesh, with the empty bands raised by HSE06's shift. Tauc's line is fitted where α is 30,000 to 200,000 per cm, and no gap is given where it ends well below the cells' lowest transitions. The index is at 633 nm, from ε∞ in a finite field, with that spectrum's dispersion.", "check_against_measurements": {"summary": "Against measurements on dense films and bulk glasses of oxides and oxynitrides, this method's mean error, and its root-mean-square error in a change, were: density 1% low and 5% (45 cases); Young's modulus 18% low and 21% (29 cases); index 1% high and 3% (34 cases); dielectric constant κ 3% low and 37% (76 cases); Tauc gap 13% low and 23% (31 cases, and 1 with no value). Over amorphous materials of all sorts, they were 1% high and 2% for 50 bond lengths, and 1% high and 13% for 53 coordination numbers. No formation energy or thermal conductivity was compared.", "properties": {"density": {"bar": "met", "least_change_taken_as_resolved": "12%"}, "Young's modulus": {"bar": "missed, with an error in a change of 21% (23% among films), against a bar of 11% and 64% for predicting no change", "least_change_taken_as_resolved": "26%"}, "refractive index": {"bar": "missed, with an error in a change of 4.1% among films, against a bar of 3.5% and 19% for predicting no change", "least_change_taken_as_resolved": "7%"}, "dielectric constant κ": {"bar": "missed, with an error in a change of 37% (45% among films), against a bar of 15% and 90% for predicting no change", "least_change_taken_as_resolved": "57%"}, "Tauc gap": {"bar": "missed, with an error in a change of 23%, against a bar of 9% and 39% for predicting no change", "least_change_taken_as_resolved": "26%"}, "mean bond length": {"bar": "missed, with an error in a change of 2.7% among films, against a bar of 2% and 22% for predicting no change", "least_change_taken_as_resolved": "4%"}, "mean coordination number": {"bar": "missed, with an error in a change of 13% (15% among films), against a bar of 10% and 69% for predicting no change", "least_change_taken_as_resolved": "17%"}}}, "known_limit": "In the comparison with measurements, five of nine films with much La or Zr had a calculated κ of 1.6 to 1.8 times the measured one, though two of LaLuO₃ had a third too little. So a rise in κ that comes from adding either may not be real.", "atoms_in_the_cell": {"Al": 2, "Hf": 16, "O": 65, "Ta": 4, "Zr": 10}, "density_g_per_cm3": 7.779, "youngs_modulus_gpa": 124.425, "mean_coordination": 6.281, "mean_bond_length_angstrom": 2.085, "formation_energy_ev_per_atom": -3.568, "static_dielectric_constant": 19.338, "refractive_index": 2.114, "tauc_gap_ev": 4.997, "bulk_modulus_gpa": 93.758, "shear_modulus_gpa": 48.649, "electronic_dielectric_constant": 4.327, "hse06_gap_between_levels_at_gamma_ev": 4.795, "failures": [], "structure_from_the_learned_potential": {"cubic_cell_side_angstrom": 10.656, "positions_angstrom": {"Al": [[1.355, 4.755, 3.331], [5.963, 7.834, 3.164]], "Hf": [[2.985, 6.221, 6.128], [9.71, 9.888, 9.463], [1.926, 1.154, 5.696], [9.344, 4.5, 8.762], [3.97, 2.899, 7.421], [5.779, 1.429, 4.567], [10.123, 5.513, 5.657], [4.966, 4.538, 3.977], [2.63, 1.692, 1.912], [6.133, 0.235, 8.896], [3.331, 6.797, 2.156], [8.813, 8.515, 3.889], [6.579, 9.31, 6.018], [8.586, 1.323, 6.733], [3.958, 9.553, 0.547], [3.245, 9.416, 4.14]], "O": [[9.032, 6.226, 9.864], [8.454, 9.729, 5.576], [3.953, 1.54, 5.84], [3.591, 6.839, 8.079], [10.026, 8.04, 2.287], [10.002, 10.166, 3.52], [5.167, 10.005, 4.711], [5.803, 9.581, 10.466], [9.933, 7.516, 5.265], [6.923, 7.824, 4.672], [0.718, 2.352, 4.728], [6.22, 3.97, 0.087], [3.861, 5.604, 0.551], [4.37, 0.692, 1.397], [6.029, 6.52, 9.474], [8.175, 8.806, 10.323], [1.964, 9.758, 5.698], [1.89, 8.769, 2.698], [4.555, 2.516, 3.356], [5.265, 5.756, 5.633], [8.171, 5.921, 7.488], [8.194, 0.363, 8.514], [1.003, 9.515, 8.457], [0.088, 0.957, 9.48], [1.419, 7.427, 7.087], [5.608, 4.105, 8.033], [10.25, 4.448, 3.83], [4.479, 1.322, 8.764], [8.782, 5.805, 1.853], [1.479, 3.427, 2.123], [3.418, 7.484, 4.603], [9.107, 2.802, 2.148], [3.34, 4.103, 9.132], [8.222, 1.746, 4.746], [2.985, 7.827, 0.331], [3.343, 9.568, 9.199], [6.613, 3.898, 2.781], [2.589, 0.642, 3.701], [6.693, 0.915, 2.68], [0.251, 8.684, 0.137], [9.299, 0.092, 0.812], [0.526, 1.059, 2.036], [8.124, 5.138, 4.794], [2.11, 1.877, 7.609], [2.086, 10.515, 0.702], [10.479, 0.494, 6.456], [1.797, 2.273, 10.558], [6.348, 8.911, 7.914], [0.106, 4.352, 10.526], [6.691, 1.243, 10.618], [1.282, 6.432, 9.795], [8.892, 2.867, 9.771], [6.525, 0.689, 6.594], [1.326, 5.682, 4.951], [1.351, 5.965, 1.863], [3.245, 4.255, 6.158], [9.327, 8.531, 7.947], [3.837, 3.14, 1.01], [0.033, 4.715, 7.35], [5.957, 3.253, 5.411], [8.348, 3.268, 7.171], [4.497, 8.631, 2.421], [5.317, 6.26, 2.805], [7.311, 8.703, 2.417], [3.159, 5.047, 3.338]], "Ta": [[2.262, 7.812, 8.949], [0.465, 9.693, 1.814], [5.06, 4.968, 9.781], [8.446, 4.445, 2.974]], "Zr": [[7.677, 7.491, 8.905], [9.931, 1.608, 3.67], [2.181, 4.342, 0.207], [10.294, 2.329, 0.342], [5.677, 2.413, 1.389], [10.399, 6.66, 0.67], [0.108, 9.007, 6.562], [2.102, 0.656, 9.213], [7.346, 10.306, 1.118], [6.821, 4.743, 6.499]]}}, "structure_relaxed_by_dft": {"cubic_cell_side_angstrom": 10.604, "positions_angstrom": {"Al": [[1.295, 4.734, 3.316], [5.935, 7.768, 3.157]], "Hf": [[2.924, 6.181, 6.115], [9.702, 9.849, 9.406], [1.886, 1.158, 5.668], [9.327, 4.46, 8.722], [4.018, 2.88, 7.314], [5.75, 1.423, 4.55], [10.021, 5.458, 5.664], [4.842, 4.497, 4.037], [2.64, 1.724, 1.916], [6.106, 0.225, 8.843], [3.27, 6.769, 2.158], [8.775, 8.474, 3.855], [6.549, 9.256, 5.983], [8.546, 1.316, 6.703], [3.965, 9.502, 0.557], [3.236, 9.373, 4.132]], "O": [[8.964, 6.165, 9.823], [8.413, 9.708, 5.531], [3.93, 1.464, 5.801], [3.567, 6.832, 8.035], [9.977, 8.028, 2.257], [9.969, 10.127, 3.509], [5.162, 9.955, 4.665], [5.811, 9.504, 10.416], [9.876, 7.465, 5.221], [6.902, 7.762, 4.661], [0.712, 2.372, 4.664], [6.282, 3.98, 0.155], [3.838, 5.603, 0.546], [4.351, 0.713, 1.334], [6.007, 6.445, 9.388], [8.195, 8.736, 10.301], [1.963, 9.711, 5.691], [1.902, 8.692, 2.694], [4.468, 2.473, 3.337], [5.233, 5.758, 5.664], [8.204, 5.914, 7.412], [8.164, 0.351, 8.473], [1.033, 9.475, 8.403], [0.123, 0.967, 9.4], [1.372, 7.372, 7.064], [5.633, 4.022, 8.049], [10.147, 4.424, 3.802], [4.451, 1.329, 8.705], [8.677, 5.817, 1.861], [1.461, 3.433, 2.08], [3.384, 7.452, 4.637], [9.018, 2.794, 2.103], [3.332, 4.105, 9.033], [8.147, 1.777, 4.724], [2.939, 7.806, 0.334], [3.374, 9.534, 9.158], [6.523, 3.83, 2.871], [2.546, 0.616, 3.672], [6.66, 0.893, 2.666], [0.293, 8.65, 0.116], [9.301, 0.106, 0.795], [0.539, 1.082, 2.031], [8.042, 5.088, 4.792], [2.123, 1.909, 7.549], [2.086, 10.461, 0.71], [10.433, 0.513, 6.415], [1.822, 2.271, 10.501], [6.329, 8.863, 7.883], [0.083, 4.327, 10.462], [6.671, 1.229, 10.561], [1.274, 6.379, 9.752], [8.84, 2.819, 9.702], [6.488, 0.684, 6.572], [1.271, 5.639, 4.941], [1.302, 5.955, 1.861], [3.28, 4.207, 5.991], [9.289, 8.496, 7.898], [3.864, 3.171, 0.955], [0.087, 4.661, 7.325], [5.83, 3.216, 5.493], [8.337, 3.266, 7.113], [4.48, 8.584, 2.422], [5.245, 6.206, 2.849], [7.268, 8.643, 2.398], [3.083, 5.027, 3.319]], "Ta": [[2.243, 7.797, 8.927], [0.501, 9.664, 1.8], [5.055, 4.901, 9.774], [8.351, 4.423, 2.961]], "Zr": [[7.655, 7.457, 8.867], [9.854, 1.618, 3.634], [2.161, 4.353, 0.156], [10.25, 2.305, 0.329], [5.677, 2.414, 1.39], [10.313, 6.643, 0.666], [0.116, 8.949, 6.503], [2.15, 0.693, 9.156], [7.339, 10.25, 1.108], [6.778, 4.748, 6.501]]}}, "run_times": ["melt and quench on the learned potential PET-MAD-S 1.6 (with VASP's single points, to correct its pressure), 6 runs (97 to 102 atoms): 5,902 to 11,372 s each on 4 vCPUs (AMD EPYC).", "r²SCAN+rVV10 relaxation in VASP, 6 runs (97 to 102 atoms): 304 to 924 s each on 16 vCPUs (AMD EPYC, Intel Xeon).", "r²SCAN response to a field in VASP, 4 runs (97 to 102 atoms): 861 to 1,889 s each on 16 vCPUs (AMD EPYC, Intel Xeon).", "r²SCAN+rVV10 force constants in VASP, 4 runs (97 to 102 atoms): 627 to 899 s each on 16 vCPUs (AMD EPYC, Intel Xeon).", "r²SCAN+rVV10 elastic constants in VASP, 6 runs (97 to 102 atoms): 702 to 1,157 s each on 16 vCPUs (AMD EPYC, Intel Xeon).", "HSE06 levels in VASP, 4 runs (97 to 102 atoms): 186 to 366 s each on 16 vCPUs (AMD EPYC, Intel Xeon).", "r²SCAN optical spectrum in VASP, 4 runs (97 to 102 atoms): 479 to 692 s each on 16 vCPUs (AMD EPYC, Intel Xeon)."]}